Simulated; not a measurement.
{"formula": "Ca2OBrF", "space_group": "C2/m", "property": "refractive index and optical absorption", "method": {"name": "r²SCAN by independent particles, moved to HSE06's gap, without excitons, local fields, phonons or spin–orbit coupling", "program": "dft", "known_error": "In our tests on 54 crystals with direct gaps over 1.2 eV, it missed the refractive index measured below the gap by 3% on average, while Abbe numbers were about a quarter too high, and absorption near the edge was often only half the measured."}, "notes": ["The remaining notes are on the crystal's structure and ground state.", "The gap in r²SCAN is typically 20 to 30% too narrow, by our tests."], "structure": {"cell": {"a": 13.013, "b": 3.936, "c": 9.512, "beta": 126.49}, "sites": [["Ca", "4i", 0.0585, 0, 0.3001], ["Ca", "4i", 0.3221, 0, 0.9426], ["O", "4i", 0.137, 0, 0.9175], ["Br", "4i", 0.3283, 0, 0.3953], ["F", "4i", 0.4357, 0, 0.8172]], "relaxed_in": "r²SCAN", "starting_structure": "a calculated one from the Alexandria database"}, "values": {"refractive_index_at_long_wavelengths": 1.72, "electronic_permittivity": 2.96, "refractive_index_at_589_nm": 1.75, "refractive_index_at_589_nm_by_polarisation": {"at 18° from c": 1.72, "along b": 1.75, "at 55° from a": 1.77}, "birefringence_at_long_wavelengths": 0.052, "birefringence_at_589_nm": 0.054, "abbe_number": 41, "onset_of_direct_absorption_at_1_per_μm_eV": 5.45, "onset_above_band_gap_eV": 0.28, "onset_of_direct_absorption_at_10_per_μm_eV": 6.27, "direct_absorption_at_589_nm_per_μm": 0, "efficiency_of_an_ideal_solar_cell_0.5_μm_thick_by_direct_absorption_percent": 0.0}, "ground_state": {"method": "r²SCAN", "program": "dft", "energy_above_hull_meV_per_atom": 60, "magnetic_order": "none"}, "notes_on_the_results": {"notes": ["Every transition is moved up by 0.86 eV, which makes the least direct gap 5.26 eV, as in HSE06. The band gap in HSE06 is 5.16 eV, and without phonons nothing is absorbed between the two.", "The transition across r²SCAN's least direct gap, at Γ, is weak: its Kane energy 2|p|²/m is 0.57 eV, as a mean over polarisations. The first transition at that point whose mean Kane energy is 1 eV or more lies 0.47 eV higher.", "Some polarisation reaches 1 per μm at 5.31 eV, and at 5.74 eV all of them do, a spread of 0.43 eV. The first polarisation lies at 14° from a and the last at 52° from c, 60° apart.", "Up to 12 eV, the mean ε₂, smoothed by 0.1 eV, has peaks of 4.6 at 8.5 eV and 4.7 at 10.4 eV.", "The onsets share the error of HSE06's gap. In our tests on crystals other than halides to which it gave 4 to 6 eV, HSE06 missed 14 measured band gaps by 0.4 eV on average, nearly always too narrow, and 28 edges of absorption by as much, either way."]}, "run_times": {"this_property": ["HSE06 single point with band energies (10 atoms, 30 k-points, bands at 6 k-points): 12 s on 16 vCPUs (Intel Xeon).", "r²SCAN single point with independent-particle optics (10 atoms, 108 k-points, 99 bands, k·p interpolation between the k-points): 50 s on 4 vCPUs (Intel Xeon).", "r²SCAN single point with independent-particle optics (10 atoms, 108 k-points, 1 k-point for the optics, 41 empty bands): 16 s on 4 vCPUs (Intel Xeon).", "Together these used 7.6 vCPU-minutes."]}}